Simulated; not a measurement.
{"formula": "Ca3Ga2O6", "space_group": "I4/mmm", "property": "barrier to an ion's migration", "of": {"ion": "Ca", "charge": 2, "mechanism": "vacancy", "path": "the easiest that leads in all three directions"}, "method": {"name": "r²SCAN in a supercell, on paths from nudged elastic bands in the learned potential PET-MAD", "program": "The DFT code, with UPET 0.3.1 and ASE 3.30 for the paths", "known_error": "For doubly charged ions in crystals without moments we have compared only four barriers with measurements, which plain r²SCAN missed by 0.1 to 0.3 eV, three of them too low; the highest of those barriers is about 2.7 eV."}, "notes": ["The barrier is the least energy, above the lowest form of one isolated vacancy, at which the hops that were found join into one network in three directions. The energy to make the vacancy, its binding to other defects, and zero-point motion are left out.", "The supercell has 99 atoms and repeats every 11.3 Å, with the crystal's lattice held. The vacancy is made by removing Ca²⁺, against a uniform background charge, so no polaron goes with it.", "The potential's own figures and the size corrections come from structures that the learned potential PET-MAD relaxed and DFT didn't. The potential was trained on r²SCAN, and has no notion of charge.", "Each energy has its own size correction, for the strain between the defect and its periodic copies, which the potential finds in a cell of 198 atoms. The nearest copies lie hardly farther off in the larger cell, so it shows only part of the strain. By a sum over point charges, the charge's interaction with its copies makes the barrier too high by about 0.6 eV divided by the static permittivity, which wasn't calculated.", "An element's sites are numbered in the order in which the structure lists them.", "The search follows a limited number of forms and hops, and can miss a lower path.", "Fixed settings of the search for hops, unless a run says otherwise: BFGS relaxes the defect's forms to 0.015 eV/Å or for 150 steps, whichever comes first. Each hop is first relaxed halfway along, in up to 5 of the roomiest ways past the atoms in between. Only hops that may bear on a barrier, and a few more, get a band, by one of those ways. Another way gets one only if its middle lies below that band's top, so a lower way can be missed. A band starts with 5 to 9 images between its ends, and has springs of 1 eV/Å² and the improved tangent. FIRE moves it to 0.3 eV/Å or for 25 steps, and then, with its top image climbing and looser limits for the others, to 0.04 eV/Å or for 80 steps. A band that passes a resting place is split there. A top image that hasn't settled is then moved on its own, by BFGS. A hop is given up if its ends relax to other places, if over 0.12 eV/Å is left on its top image, or if an atom jumps over 2.2 Å between images. In a larger cell BFGS relaxes each form and saddle to 0.01 eV/Å or for 110 steps, with a saddle kept from moving along its unstable mode, or along its band if none is found. It counts as lost there if its fastest atom's distance to one of its 4 nearest neighbours changes by over 0.3 Å. Any band still running 120 minutes into the search is stopped, and so is any relaxation at 180 minutes.", "Fixed settings of the denser bands in PET-MAD: up to 12 hops that still have no saddle, and may decide the easiest path or the barrier that was asked for, get such bands from two starts, and keep the lower. Those have 7 to 35 images between their ends, whatever number the run has set, and springs of 5 eV/Å². FIRE moves them whole for up to 250 steps, and only then do their top images climb, by BFGS. They are given up 220 minutes into the search, and in this potential the search's other two limits on time are 180 minutes longer than usual.", "Fixed settings of DFT's correction of a hop: it takes up to 10 quasi-Newton steps, which start from the potential's force constants and move no atom over 0.2 Å. They end once the next is predicted to change the energy by under 0.02 eV, or 0.06 after the last that is allowed, and that change is added. A saddle whose first forces reach 0.15 eV/Å (rms) is also tested by a step off it, if any step is left.", "The remaining notes are on the crystal's structure and ground state.", "The gap in r²SCAN is typically 20 to 30% too narrow, by our tests."], "caution": "Some of these results are doubtful; see the notes after them.", "values": {"barrier_in_all_three_directions_eV": 3.09, "hops_calculated_in_DFT": [{"between": "Ca2 and Ca1", "length_Å": 3.45, "direction": "along c", "saddle_above_the_lowest_form_eV": 3.09}], "neighbours_of_the_moving_ion": {"at_the_limiting_saddle": "4 O at 2.14 Å and 4 Ga at 2.84 Å", "nearest_other_atom_there": "O at 3.54 Å", "nearest_O_there_had_they_not_moved": "1.89 to 1.93 Å", "nearest_O_when_it_is_on_its_lattice_site": "8 at 2.44 Å"}, "size_correction_in_the_barrier_eV": -0.03, "by_the_learned_potential_alone": {"barrier_in_all_three_directions_eV": 3.03, "energies_along_the_limiting_hop_without_size_correction_eV": [0.01, 0.11, 0.51, 2.02, 3.06, 1.7, 1.31, 1.23, 1.18], "limiting_hop_bows_by_Å": 0.1}}, "structure": {"cell": {"a": 3.766, "c": 18.958}, "sites": [["Ca", "2a", 0, 0, 0], ["Ca", "4e", 0, 0, 0.1821], ["Ga", "4e", 0, 0, 0.3977], ["O", "4e", 0, 0, 0.2999], ["O", "8g", 0, 0.5, 0.0818]], "relaxed_in": "r²SCAN", "starting_structure": "a calculated one from the Open Quantum Materials Database"}, "ground_state": {"method": "r²SCAN", "program": "dft", "energy_above_hull_meV_per_atom": 68, "magnetic_order": "none"}, "notes_on_the_results": {"notes": ["In PET-MAD the perfect supercell is slightly unstable: relaxed from small random shifts, its atoms end up to 0.30 Å from their sites, and its energy falls by 1.7 meV per atom, or 0.17 eV in all. The hops are those of the distorted supercell, with one of each kind standing for the rest.", "As the potential relaxes it, without DFT, the vacancy is lowest at Ca2. It is 1.14 eV higher at Ca1.", "The path also needs 1 other kind of hop, with a lower saddle, which this calculation left to the potential.", "On the potential's vacancy and saddle, r²SCAN found forces of 0.16 eV/Å (rms). Relaxing them in r²SCAN moved atoms by up to 0.05 Å. That took 1 step for the vacancy and 1 step for the saddle.", "Of 7 candidate hops, the potential has a finished band for 4. The search dropped 3 of the 7 beforehand, for lying over about 5 eV halfway or for sliding to another resting place. With no correction for the cell's size, it has the limiting hop's top at 3.06 eV. The lowest hops that this calculation left to the potential are one from Ca2 to Ca2, of 3.77 Å along a, with its top at 0.59 eV; one from Ca2 to Ca2, of 3.70 Å, at 0.83 eV; one from Ca1 to Ca1, of 3.77 Å along a, at 3.37 eV.", "The easiest path, which crosses the crystal in the ab plane, takes 0.49 eV, by a calculation that rests partly on structures which only the potential relaxed.", "The potential's own barrier is rough, as any over 3 eV is, since a potential learns few cells that are so squeezed.", "In the supercell the potential has 0.56 eV for the saddle that limits its own easiest path, and on the same structures, with no atom moved, a second potential, PET-OMat, has 0.58 eV."]}, "run_times": {"this_property": ["The learned potential PET-MAD, relaxations and nudged elastic bands for a vacancy's hops, then single points of the smaller cell in PET-OMat (98 atoms, at least 4 paths, minima and saddles relaxed again with 197 atoms): 12 min on 16 vCPUs (AMD EPYC).", "The learned potential PET-MAD, finite-difference Hessian to precondition DFT's steps, 2 runs (98 atoms): 2.0 to 3.3 min each on 4 vCPUs (AMD EPYC).", "r²SCAN single point, 5 runs (98 atoms, 1 k-point, charged cell): 35 to 46 s each on 4 vCPUs (Intel Xeon), summing to 3.5 min.", "Together these used 3.7 vCPU-hours."]}}